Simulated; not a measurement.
{"formula": "CsRa2I5", "space_group": "Immm", "property": "refractive index and optical absorption", "method": {"name": "r²SCAN+rVV10 by independent particles, moved to HSE06's gap, without excitons, local fields, phonons or spin–orbit coupling", "program": "dft", "known_error": "In our tests on 54 crystals with direct gaps over 1.2 eV, it missed the refractive index measured below the gap by 3% on average, while Abbe numbers were about a quarter too high, and absorption near the edge was often only half the measured."}, "notes": ["If p, d or f levels of I form a band edge, spin–orbit coupling mixes them, which can brighten a weak or forbidden transition, though not one that parity forbids, and can shrink the spread between polarisations.", "The onsets rest on HSE06's gap, which is too narrow in such halides, and leave out excitons, which lower a real edge and so take back part of that error. In our tests on five, that gap lay from 1.5 eV under the measured edge of absorption to 0.3 above it.", "The remaining notes are on the crystal's structure and ground state.", "Nearly all the compounds of Ra from which the hull is built are copies of like elements' compounds, so a missing competing phase is likelier than usual.", "The gap of a halide in r²SCAN+rVV10 is typically 25 to 35% too narrow, by our tests.", "With spin–orbit coupling a gap in r²SCAN+rVV10 is usually too narrow, so it needn't be nearer the real one than the gap without."], "caution": "Some of these results are doubtful; see the notes after them.", "structure": {"cell": {"a": 5.153, "b": 8.77, "c": 18.017}, "sites": [["Cs", "2a", 0, 0, 0], ["Ra", "4j", 0.5, 0, 0.3112], ["I", "2d", 0.5, 0, 0.5], ["I", "8l", 0, 0.2688, 0.3535]], "relaxed_in": "r²SCAN+rVV10", "starting_structure": "a guess, made by putting other elements into another crystal's structure, with its cell estimated from like compounds, by learned potentials and a fit to DFT's volumes"}, "values": {"refractive_index_at_long_wavelengths": 1.87, "electronic_permittivity": 3.49, "refractive_index_at_589_nm": 1.92, "refractive_index_at_589_nm_by_polarisation": {"along a": 1.9, "along b": 1.93, "along c": 1.94}, "birefringence_at_long_wavelengths": 0.038, "birefringence_at_589_nm": 0.043, "abbe_number": 24, "onset_of_direct_absorption_at_1_per_μm_eV": 4.32, "onset_above_band_gap_eV": 0.25, "onset_of_direct_absorption_at_10_per_μm_eV": 5.18, "direct_absorption_at_589_nm_per_μm": 0, "efficiency_of_an_ideal_solar_cell_0.5_μm_thick_by_direct_absorption_percent": 0.0}, "ground_state": {"method": "r²SCAN+rVV10", "program": "dft", "energy_above_hull_meV_per_atom": 65, "magnetic_order": "none"}, "notes_on_the_results": {"notes": ["Every transition is moved up by 0.51 eV, which makes the least direct gap 4.08 eV, as in HSE06. That is also its band gap, to within 0.02 eV.", "The transition across r²SCAN+rVV10's least direct gap, at Γ, is weak: its Kane energy 2|p|²/m is 0.53 eV, as a mean over polarisations (1.6 along a, 0.00 along b and 0.00 along c). The first transition at that point whose mean Kane energy is 1 eV or more lies 0.29 eV higher.", "Some polarisation reaches 1 per μm at 4.15 eV, and at 4.36 eV all of them do, a spread of 0.21 eV. By axis, it is first reached at 4.15 eV along a, 4.32 eV along b and 4.36 eV along c. In between, the strongest absorption falls back to 1.3 per μm, at 4.28 eV.", "Up to 11 eV, the mean ε₂, smoothed by 0.1 eV, has a peak of 6.5 at 7.5 eV.", "Spin–orbit coupling, which is left out, narrows the least direct gap by 0.25 eV, and may move the onsets by as much."]}, "run_times": {"this_property": ["HSE06 single point with band energies (8 atoms, 15 k-points, bands at 6 k-points): 24 s on 16 vCPUs (Intel Xeon).", "r²SCAN+rVV10 single point with independent-particle optics, 2 runs (8 atoms, 48 k-points): 1.8 min (1 k-point for the optics, 39 empty bands) and 14 min (76 empty bands, k·p interpolation between the k-points) on 4 vCPUs (Intel Xeon).", "Together these used 70 vCPU-minutes."]}}